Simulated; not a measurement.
{"formula": "Sr2Pd3Ga5", "space_group": "Ibam", "property": "relaxed structure and formation energy", "method": {"name": "r²SCAN", "program": "dft", "known_error": "On alloys and other crystals with few anions or none in our tests, it missed measured formation enthalpies by 0.05 eV per atom and volumes by 1.5% on average. Its competing phases and elements may have used any of our builds. Put on one zero, their energies agreed within 0.13 meV per atom in nine of ten, but about one magnetic run in fifty ended in another state."}, "notes": ["A learned potential took the relaxation's first steps, and DFT finished it. No distortion of lower symmetry was looked for, except any that an order of spins or orbitals brings, so the crystal may be unstable against one.", "The hull is built from a list of measured and predicted phases of these elements, in the same method. Most of those were relaxed by a learned potential and then loosely by DFT, which in a few left the potential's cell as it was.", "In our tests the cohesive energies of 22 transition metals missed by 0.4 eV per atom on average, and a compound carries its elements' errors in proportion.", "The states at the Fermi level are averaged over about 0.1 eV.", "A label such as Pd1 counts that element's sites, in the structure's order.", "The formation energy is relative to fcc Sr (ferromagnetic in r²SCAN, unlike the real metal; the moments lower that metal by about 8 meV per Sr atom), fcc Pd (ferromagnetic in r²SCAN, unlike the real metal; the moments lower that metal by about 10 meV per Pd atom) and α-Ga.", "Our list of phases has no other structure of this formula, so none was compared."], "values": {"formation_energy_eV_per_atom": -0.704, "energy_above_hull_meV_per_atom": 11, "cohesive_energy_eV_per_atom": 3.71, "band_gap_eV": 0.0, "states_at_fermi_level_per_eV_per_atom": 0.36, "unenhanced_sommerfeld_coefficient_mJ_per_K2_per_mol_of_atoms": 0.86, "density_g_per_cm3": 7.03, "volume_Å3_per_atom": 19.9, "magnetic_order": "none", "dimensions_of_bonding": 3, "is_polar": false, "nearest_neighbours_Å": {"Pd–Ga": 2.54, "Sr–Ga": 3.24}, "neighbours": {"Sr": "10 Ga at 3.24 to 3.46 Å and 6 Pd at 3.29 to 3.61 Å", "Pd1": "6 Ga (4 at 2.57 and 2 at 2.76 Å), 2 Pd at 2.99 Å and 4 Sr at 3.61 Å", "Pd2": "5 Ga (2 at 2.54 and 3 at 2.59 Å) and 4 Sr (2 at 3.29, 1 at 3.40 and 1 at 3.43 Å)", "Ga1": "4 Pd at 2.54 Å, 2 Ga at 2.99 Å and 4 Sr at 3.30 Å", "Ga2": "3 Pd (2 at 2.59 and 1 at 2.76 Å), 4 Ga (2 at 2.64 and 2 at 2.99 Å) and 4 Sr (2 at 3.35 and 2 at 3.41 Å)", "Ga3": "3 Pd (2 at 2.57 and 1 at 2.59 Å), 2 Ga at 2.64 Å and 4 Sr (2 at 3.24, 1 at 3.25 and 1 at 3.46 Å)"}, "lowest_mixture_of_other_formulas": [{"formula": "SrPdGa3", "space_group": "Cmcm", "share_of_atoms": 0.5, "formation_energy_eV_per_atom": -0.659, "structure_is_from": "the Materials Project"}, {"formula": "SrPd3Ga2", "space_group": "P6/mmm", "share_of_atoms": 0.4, "formation_energy_eV_per_atom": -0.812, "structure_is_from": "OQMD"}, {"formula": "SrGa2", "space_group": "P6/mmm", "share_of_atoms": 0.1, "formation_energy_eV_per_atom": -0.602, "structure_is_from": "the Materials Project"}], "energy_above_that_mixture_meV_per_atom": 11}, "structure": {"cell": {"a": 10.4, "b": 12.789, "c": 5.985}, "sites": [["Sr", "8j", 0.2303, 0.3663, 0], ["Pd", "4a", 0, 0, 0.25], ["Pd", "8j", 0.0994, 0.6392, 0], ["Ga", "4b", 0.5, 0, 0.25], ["Ga", "8g", 0, 0.2162, 0.25], ["Ga", "8j", 0.1558, 0.103, 0]], "relaxed_in": "r²SCAN", "before_relaxation": {"source": "a calculated one from the Alexandria database", "space_group": "Ibam", "cell": {"a": 10.516, "b": 12.914, "c": 6.009}, "sites": [["Sr", "8j", 0.2295, 0.3648, 0], ["Pd", "4a", 0, 0, 0.25], ["Pd", "8j", 0.0989, 0.6404, 0], ["Ga", "4b", 0.5, 0, 0.25], ["Ga", "8g", 0, 0.2145, 0.25], ["Ga", "8j", 0.1588, 0.1006, 0]]}}, "notes_on_the_results": {"notes": ["The relaxed crystal is itself among the listed phases, one from Alexandria.", "No lower state came from starting with parallel spins."]}, "run_times": {"relaxation_and_ground_state": ["The learned potential PET-MAD, first guess at the structure, which DFT may not use (20 atoms): 14 s on 4 vCPUs (Intel Xeon).", "r²SCAN single point, 2 runs (20 atoms): 38 s (96 k-points, light settings) and 41 s (24 k-points, spin-polarised) on 4 vCPUs (Intel Xeon).", "r²SCAN single point, 3 runs (20 atoms): from 14 s to 19 s (both of those: 96 k-points, spin-polarised, light settings) on 16 vCPUs, summing to 51 s.", "r²SCAN relaxation (20 atoms, 96 k-points, 5 steps): 16 s on 16 vCPUs (AMD EPYC).", "r²SCAN single point with band energies (20 atoms, 135 k-points, bands at 116 k-points): 34 s on 16 vCPUs (Intel Xeon).", "Together these used 33 vCPU-minutes."]}}